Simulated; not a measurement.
{"formula": "Fr2TeCl4", "space_group": "I4/mmm", "property": "spin–orbit splittings at the band edges", "method": {"name": "r²SCAN with spin–orbit coupling", "program": "dft", "known_error": "In our tests on 11 semiconductors with no atom heavier than tellurium, r²SCAN's split-off energies were typically 5% under the measured ones (in Carrier and Wei, arXiv:cond-mat/0403409), while its gaps are usually too narrow, and its spin splittings have had only one test against measurement (Sakano et al., arXiv:1205.3005)."}, "notes": ["The bands, and so the gap, were made self-consistent with spin–orbit coupling, with no atom moved.", "The crystal has an inversion, which with time reversal keeps every level twofold, so no band's spins are split.", "Coordinates of k are in the reciprocal axes of the conventional cell.", "The remaining notes are on the crystal's structure and ground state.", "Nearly all the compounds of Fr from which the hull is built are copies of like elements' compounds, so a missing competing phase is likelier than usual.", "The gap of a halide in r²SCAN+rVV10 is typically 25 to 35% too narrow, by our tests."], "values": {"r²SCAN_gap_without_the_coupling_eV": 2.54, "r²SCAN_gap_with_the_coupling_eV": 2.53, "valence_top_at": "zone-boundary point k = (0, 0, 1)", "conduction_bottom_at": "near k = (0.51, 0, 0.01)", "valence_spin_splitting_meV": 0, "valence_spin_splitting_coefficient_α_eV_Å": 0, "conduction_spin_splitting_meV": 0, "conduction_spin_splitting_coefficient_α_eV_Å": 0}, "structure": {"cell": {"a": 7.61, "c": 9.507}, "sites": [["Fr", "4d", 0, 0.5, 0.25], ["Te", "2a", 0, 0, 0], ["Cl", "8h", 0.243, 0.243, 0]], "relaxed_in": "r²SCAN+rVV10", "starting_structure": "a guess, made by putting other elements into another crystal's structure, with its cell estimated from like compounds, by learned potentials and a fit to DFT's volumes"}, "ground_state": {"method": "r²SCAN+rVV10", "program": "dft", "energy_above_hull_meV_per_atom": 67, "magnetic_order": "none"}, "notes_on_the_results": {"notes": ["Without the coupling, neither edge is a threefold level that lies clear of the other bands, so no split-off energy is given."]}, "run_times": {"this_property": ["r²SCAN single point, 2 runs (7 atoms): 10 s (45 k-points) and 16 s (144 k-points) on 4 vCPUs (Intel Xeon).", "r²SCAN single point with band energies, 2 runs (7 atoms, 45 k-points): 11 s (bands at 11 k-points) and 20 s (bands at 38 k-points) on 4 vCPUs (Intel Xeon).", "r²SCAN+SOC single point with band energies (7 atoms, 45 k-points, with a search for the band edges over many further k-points): 77 s on 16 vCPUs (Intel Xeon).", "Together these used 24 vCPU-minutes."]}}